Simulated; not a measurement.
{"formula": "La3NiGa2", "space_group": "Pnma", "property": "orbital make-up of the electronic states", "method": {"name": "r²SCAN, with Löwdin's projections of the states", "program": "our DFT code", "known_error": "In our tests on 61 crystals, our DFT code and VASP agreed within 0.05 eV on a centre and 1 point on a share nine times in ten, but another choice of orbitals often changes a share by 10 to 60% of itself, and typically moves a centre by 0.1 eV, or by 0.3 for an early metal's d and 0.7 for a metal's p."}, "notes": ["Our DFT code projects the states on free atoms' orbitals, made orthogonal by Löwdin's method, and our own script averages over energy, so counts and shares are approximate.", "A shell's centre is the mean energy of the middle 80% of its filled states, over all its element's atoms, and its marks are the means around their 10% and 90% points. Its count includes its share of the bonds, so a formally empty shell has one too.", "Energies are from the Fermi level, and states are counted down to −12 eV, or −17 for La 5d, Ga 4s and Ga 4p. A shell may have gaps between its marks, so its centre is a mean and needn't be a level. Weight in a distant band can pull a mark far out, and the centre too.", "Densities of states are of both spins, and are converged to about 5%, except beside narrow peaks and in dips. Those at the Fermi level are averaged over about 0.1 eV, so beside a steep edge they take in its tail.", "The rest of the states lies in shells that aren't named, such as most elements' outer s, or in no orbital, as between the atoms. Most metals' empty p shells aren't projected on, so their neighbours' counts and shares take in part of that weight.", "The d shell of La is wide enough to take in part of the neighbours' states, so its weight in the filled states and at the Fermi level can be too high.", "The f shell of La is empty in the free atom, so its count is mixed in from other states, and its weight in the filled states and at the Fermi level depends much on the projection."], "values": {"filled_shells": {"La 5d": {"electrons_per_atom": 2.2, "centre_eV": -1.58, "lower_mark_eV": -5.2, "upper_mark_eV": -0.2}, "La 4f": {"electrons_per_atom": 0.1, "centre_eV": -1.06, "lower_mark_eV": -3.3, "upper_mark_eV": -0.1}, "Ni 3d": {"electrons_per_atom": 8.8, "centre_eV": -1.87, "lower_mark_eV": -2.3, "upper_mark_eV": -1.0}, "Ga 4s": {"electrons_per_atom": 1.2, "centre_eV": -5.91, "lower_mark_eV": -6.4, "upper_mark_eV": -3.9}, "Ga 4p": {"electrons_per_atom": 2.2, "centre_eV": -1.27, "lower_mark_eV": -2.9, "upper_mark_eV": -0.2}}, "states_at_the_fermi_level_per_eV_per_atom": 0.72, "mean_states_per_eV_per_atom_in_ranges_from_the_fermi_level": {"−1.5 to 0 eV": 0.95, "−0.3 to 0 eV": 1.12, "0 to 0.3 eV": 0.51, "0 to 1.5 eV": 0.91}, "shares_at_the_fermi_level_percent": {"La 5d": 45, "Ga 4p": 34, "Ni 3d": 9, "La 4f": 6, "Ga 4s": 1, "the rest": 6}, "states_at_the_fermi_level_per_eV_per_atom_of_its_element": {"La 5d": 0.65, "La 4f": 0.08, "Ni 3d": 0.4, "Ga 4s": 0.014, "Ga 4p": 0.73}}, "structure": {"cell": {"a": 12.319, "b": 4.345, "c": 11.907}, "sites": [["La", "4c", 0.0468, 0.25, 0.1287], ["La", "4c", 0.234, 0.25, 0.7953], ["La", "4c", 0.3835, 0.25, 0.0514], ["Ni", "4c", 0.1276, 0.25, 0.3736], ["Ga", "4c", 0.3026, 0.25, 0.4936], ["Ga", "4c", 0.4817, 0.25, 0.8125]], "relaxed_in": "r²SCAN", "starting_structure": "a calculated one from the Alexandria database"}, "ground_state": {"method": "r²SCAN", "program": "our DFT code", "energy_above_hull_meV_per_atom": 23, "magnetic_order": "none"}, "notes_on_the_results": {"notes": ["Within 1.5 eV of the Fermi level the density of states, per eV and atom and averaged over about 0.1 eV, is highest (1.35) at +0.65 eV. Within 1.5 eV of the Fermi level it is lowest (0.47) at +0.20 eV."]}, "run_times": {"this_property": ["Our DFT code, r²SCAN single point with density of states (24 atoms, 72 k-points, 540-point k-mesh for the density of states): 4.8 min on 16 vCPUs (Intel Xeon)."]}}